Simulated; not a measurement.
{"material": "amorphous Si₇₀N₃₀ at 2.450 g/cm³", "family": "covalent amorphous films", "design": {"base": "Si", "second": "N", "second_percent": 30, "third": null, "third_percent": 0, "fourth": null, "fourth_percent": 0, "packing": 94}, "nominal_atomic_percent": {"N": 30.0, "Si": 70.0}, "method": "Learned potentials (NEPs) cooled 6 melts of about 100 atoms (starting temperature 3000 to 3400 K) at 5.3 to 23 K/ps, at the design's density. Of several coolings of each, the amorphous one of lowest energy was annealed by the learned potential PET-MAD. The amorphous ones were 6 from NEP89. r²SCAN+rVV10 then relaxed each glass's atoms at 0 K. Springs hindered gas molecules from forming while it was hot, and where there is Si they also hinder any O from bonding to C or H. The density is an input. So fast a quench leaves far more dangling bonds than a real film has, and the composition may really crystallise or unmix. VASP then calculated the cells in r²SCAN+rVV10 at one k-point, without spin. A cell counts as relaxed if no force is over 0.15 eV/Å. A learned potential proposes how the ions follow a strain or a field, and directions in which it slides are pinned. That can leave one cell's modulus a fifth too high. The moduli are Voigt's averages, an upper bound. Neighbours are counted within 0.4 Å of the sum of their covalent radii but not across four-membered rings, and their means are over the atoms other than hydrogen. The mean bond length averages each kind of bond's median, and leaves out bonds to hydrogen. The formation energy is from the elements' crystals and molecules, whose runs had their own cutoff and k-meshes, with no correction. The electrons' responses are plain r²SCAN's. The spectrum is of independent electrons on a finer mesh, with the empty bands raised by HSE06's shift. The index is at 633 nm, from ε∞ in a finite field, with that spectrum's dispersion. A defect's absorption can pull a cell's index below √ε∞.", "check_against_measurements": {"summary": "Against measurements on deposited films, at their measured densities, this method's mean error, and its root-mean-square error in a change, were: Young's modulus 15% high and 31% (9 cases, and 4 with no value); index 31% high and 76% (10 cases, and 7 with no value); dielectric constant κ 4% low and 23% (13 cases, and 1 with no value). Over amorphous materials of all sorts, they were 1% high and 2% for 50 bond lengths, and 1% high and 13% for 53 coordination numbers. The index did no better than predicting no change. No formation energy or thermal conductivity was compared.", "properties": {"Young's modulus": {"bar": "missed, with an error in a change of 31%, against a bar of 22% and 143% for predicting no change", "least_change_taken_as_resolved": "37%"}, "dielectric constant κ": {"bar": "missed, with an error in a change of 23%, against a bar of 15% and 40% for predicting no change", "least_change_taken_as_resolved": "27%"}, "mean bond length": {"bar": "missed, with an error in a change of 2.7% among films, against a bar of 2% and 22% for predicting no change", "least_change_taken_as_resolved": "4%"}, "mean coordination number": {"bar": "missed, with an error in a change of 13% (15% among films), against a bar of 10% and 69% for predicting no change", "least_change_taken_as_resolved": "17%"}}, "failed": {"refractive index": "an error in a change of 76%, against a bar of 3.5% and 18% for predicting no change"}}, "density_g_per_cm3": {"mean": 2.45, "standard_error": 0.0, "cells": 6}, "youngs_modulus_gpa": {"mean": 146.143, "standard_error": 0.909, "cells": 6}, "refractive_index": {"mean": 3.557, "standard_error": 0.029, "cells": 2}, "static_dielectric_constant": {"mean": 13.46, "standard_error": 0.074, "cells": 2}, "mean_coordination": {"mean": 3.647, "standard_error": 0.011, "cells": 6}, "mean_bond_length_angstrom": {"mean": 2.073, "standard_error": 0.003, "cells": 6}, "formation_energy_ev_per_atom": {"mean": -0.365, "standard_error": 0.005, "cells": 6}, "pressure_gpa": {"mean": -3.46, "standard_error": 0.326, "cells": 6}, "reuss_lower_bound_on_youngs_modulus_gpa": 143.011, "neighbours": {"N": {"Si": {"number": 3.006, "median_distance_angstrom": 1.76}}, "Si": {"N": {"number": 1.288, "median_distance_angstrom": 1.76}, "Si": {"number": 2.633, "median_distance_angstrom": 2.38}}}, "notes_on_the_results": {"remarks": ["Cell 2 gave no response to a field. Its ε∞ was very uneven or far too large, as a level in the gap can make it, and is left out.", "Cell 4 gave no response to a field. The electrons didn't reach self-consistency.", "HSE06's highest filled and lowest empty levels at Γ, which may be a defect's, lie 1.29, 0.94, 1.16, 0.87 eV apart in the cells. It puts the six levels on each side of the gap 0.42 eV further apart, on average, than r²SCAN does.", "The cells' own indices are 3.528, 3.587.", "These cells' mean spectrum absorbs at the index's wavelength (α is about 100,000 cm⁻¹), so that figure is the real part."]}, "run_times": ["melt and quenches on learned NEPs in LAMMPS, and an anneal on PET-MAD-S 1.6, 6 runs (100 atoms): 3,527 to 4,687 s each on 4 vCPUs (AMD EPYC).", "r²SCAN+rVV10 relaxation in VASP, 6 runs (100 atoms): 649 to 1,143 s each on 16 vCPUs (AMD EPYC).", "r²SCAN response to a field in VASP, 3 runs (100 atoms): 1,635 to 2,442 s each on 16 vCPUs (AMD EPYC).", "r²SCAN+rVV10 force constants in VASP, 3 runs (100 atoms): 531 to 884 s each on 16 vCPUs (AMD EPYC).", "r²SCAN+rVV10 elastic constants in VASP, 6 runs (100 atoms): 870 to 2,268 s each on 16 vCPUs (AMD EPYC).", "HSE06 levels in VASP, 4 runs (100 atoms): 92 to 138 s each on 16 vCPUs (AMD EPYC).", "r²SCAN optical spectrum in VASP, 4 runs (100 atoms): 573 to 886 s each on 16 vCPUs (AMD EPYC).", "r²SCAN response to a field in VASP, with no result: 6,929 s on 16 vCPUs (AMD EPYC)."]}